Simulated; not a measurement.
{"formula": "LuNiF6", "space_group": "C2/m", "property": "refractive index and optical absorption", "method": {"name": "r²SCAN+U by independent particles, moved to HSE06's gap, without excitons, local fields, phonons or spin–orbit coupling", "program": "dft", "known_error": "We have no test on magnets, and in our tests on 54 other crystals with direct gaps over 1.2 eV, it missed the refractive index measured below the gap by 3% on average."}, "notes": ["Spin–orbit coupling, which is left out, may change the gap and this spectrum.", "r²SCAN puts lutetium's filled 4f level too high, so it may form the valence top here or mix into it, where a real crystal's doesn't.", "The onsets share the error of HSE06's gap. In our tests on 44 magnetic insulators of 3d metals, HSE06 missed the measured gap, mostly an edge of absorption, by 0.7 eV on average, and was usually too wide.", "Coordinates of k are in the reciprocal axes of the conventional cell.", "The remaining notes are on the crystal's structure and ground state.", "In our tests on five chlorides and bromides, the gap in r²SCAN with a U was up to 1.5 eV too narrow. We have tested no fluoride, whose gap may be several eV too narrow.", "r²SCAN+U can choose the wrong magnetic order, or give one to a crystal that really has none.", "With a U, an order of the d orbitals can distort a crystal far more than it really does."], "caution": "Some of these results are doubtful; see the notes after them.", "values": {"refractive_index_at_long_wavelengths": 1.6, "electronic_permittivity": 2.54, "refractive_index_at_589_nm": 1.65, "refractive_index_at_589_nm_by_polarisation": {"at 23° from c": 1.62, "along b": 1.64, "at 11° from a": 1.68}, "birefringence_at_long_wavelengths": 0.058, "birefringence_at_589_nm": 0.055, "abbe_number": 11, "onset_of_direct_absorption_at_1_per_μm_eV": 3.05, "onset_above_band_gap_eV": 0.28, "onset_of_direct_absorption_at_10_per_μm_eV": 3.27, "direct_absorption_at_589_nm_per_μm": 0, "efficiency_of_an_ideal_solar_cell_0.5_μm_thick_by_direct_absorption_percent": 3.7}, "structure": {"cell": {"a": 9.059, "b": 5.675, "c": 5.429, "beta": 123.92}, "sites": [["Lu", "2a", 0, 0, 0], ["Ni", "2d", 0, 0.5, 0.5], ["F", "4i", 0.2729, 0, 0.3861], ["F", "8j", 0.0547, 0.2625, 0.7869]], "relaxed_in": "r²SCAN+U (U = 2.4 eV on Ni)", "starting_structure": "a calculated one from the Alexandria database"}, "ground_state": {"method": "r²SCAN+U", "program": "dft", "energy_above_hull_meV_per_atom": 70, "magnetic_order": "ferromagnetic", "kind_of_order_is_decided_in_this_method": false}, "notes_on_the_results": {"notes": ["Every transition is moved up by 2.06 eV, which makes the least direct gap 3.00 eV, as in HSE06. The band gap in HSE06 is 2.78 eV, and without phonons nothing is absorbed between the two.", "The transition across r²SCAN+U's least direct gap, at a point near k = (0.48, 0, −0.47), is forbidden or nearly so: its Kane energy 2|p|²/m is under 0.01 eV. No transition at that point up to 3.0 eV higher has a mean Kane energy of 1 eV.", "Some polarisation reaches 1 per μm at 3.02 eV, and at 3.44 eV all of them do, a spread of 0.41 eV. The first polarisation lies along b and the last nearly perpendicular to the bc plane, 90° apart.", "Up to 10 eV, the mean ε₂, smoothed by 0.1 eV, has 8 peaks, of which the lowest in energy and the most prominent are 1.2 at 3.4 eV, 1.5 at 4.0 eV, 1.3 at 5.5 eV and 2.2 at 7.1 eV.", "Sunlight (AM1.5G) offers 3.3 mA/cm² above the band gap of 2.78 eV, of which a film 500 nm thick on a mirror, with no reflection at its front, absorbs 1.6 by direct transitions. With only the radiative loss of a perfect absorber with that gap, a film's efficiency would be 3.7%. That is as uncertain as the absorption near the edge.", "The shift exceeds the gap that it corrects, so the strength of the absorption near the edge is uncertain. Where that absorption is strong, the index is uncertain too, even at long wavelengths. In a magnet one shift for all transitions is crude, and those within an ion's own shell, which colour many such crystals, are missing.", "The remaining notes are on the crystal's structure and ground state.", "The crystal's relaxation moved far from the starting structure.", "The crystal's relaxation began in space group Fm-3m with 8 atoms in the primitive cell, and didn't keep that symmetry.", "The magnetic order is undecided, since the lowest states are too close to rank with confidence.", "The gap depends on the order: in r²SCAN+U and on the same k-points, another state, with opposed spins and no net moment, has a gap that is 0.09 eV wider."]}, "run_times": {"this_property": ["HSE06 single point with band energies (8 atoms, 60 k-points, bands at 7 k-points, spin-polarised): 51 s on 16 vCPUs (Intel Xeon).", "r²SCAN+U single point with independent-particle optics (8 atoms, 336 k-points, 168-point k-mesh for the optics, 79 bands, k·p interpolation between the k-points, spin-polarised): 58 s on 16 vCPUs (Intel Xeon).", "r²SCAN+U single point with independent-particle optics (8 atoms, 336 k-points, 1 k-point for the optics, 22 empty bands, spin-polarised): 36 s on 16 vCPUs (Intel Xeon).", "Together these used 39 vCPU-minutes."]}}